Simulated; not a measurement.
{"formula": "ScRhAuZn", "space_group": "F-43m", "property": "Bader charges", "method": {"name": "r²SCAN, with Bader's analysis of the density", "program": "our DFT code", "known_error": "In our tests on over 100 crystals, our DFT code's and VASP's mean charges of an element differed by 0.01 e in the median, and by about 0.3 e at most, in perchlorates, where our DFT code's match a calculation with all the electrons."}, "notes": ["A Bader charge is not an oxidation state: in a salt it's usually smaller, and in an alloy it also counts how the atoms share the space.", "Our own script averages the atoms' charges, and gives any maximum of the density on a bond between two like atoms of a non-metal or metalloid to those atoms.", "Electrons between the atoms, as in an electride, count as an atom's unless the density has a maximum there.", "The values leave out spin–orbit coupling."], "values": {"mean_charges_e": {"Sc": 1.64, "Rh": -0.9, "Au": -1.1, "Zn": 0.36}, "mean_basin_volumes_Å3": {"Sc": 9.7, "Rh": 19.9, "Au": 21.9, "Zn": 12.5}}, "structure": {"cell": {"a": 6.351}, "sites": [["Sc", "4a", 0, 0, 0], ["Rh", "4c", 0.25, 0.25, 0.25], ["Au", "4d", 0.75, 0.75, 0.75], ["Zn", "4b", 0.5, 0.5, 0.5]], "relaxed_in": "r²SCAN", "starting_structure": "a calculated one from the Alexandria database"}, "ground_state": {"method": "r²SCAN", "program": "our DFT code", "energy_above_hull_meV_per_atom": 116, "magnetic_order": "none"}, "run_times": {"this_property": ["Our DFT code, r²SCAN single point with Bader charges (4 atoms, 15×15×15 k-mesh): 13 s on 4 vCPUs (Intel Xeon)."]}}